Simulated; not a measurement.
{"material": "amorphous SiO₂/largely crystalline HfO₂ with an oxide layer of 75% Ca and 25% Na", "family": "dipole layers between amorphous silica and largely crystalline hafnia", "design": {"dopant": "Ca", "codopant": "Na", "share": 25}, "added_cations_1e14_per_cm2": {"Ca": 5.44, "Na": 1.81}, "method": "Learned potentials made this structure. NEP89 quenched the two films, and PET-MAD relaxed them, and then, with every mass set to 25 u, melted the middle of the stack at 5000 K, held it at 3200 K for 4.5 ps, cooled it to 1400 K in 9 ps and then to 100 K, and relaxed it. r²SCAN at 500 eV (PAW, Γ point, dipole correction) then relaxed it for up to 12 steps, towards 0.12 eV/Å. Atoms tagged 0 stayed where the potentials put them, and those tagged 2 moved as one body. The undoped stacks' and crystalline oxides' values were calculated beforehand in the DFT code, with the same PAW files. A threshold shift is the vacuum step of a blank, which is the same stack with a layer of HfO₂, less this stack's.", "check_against_measurements": "This method missed its check: for six elements, differences between mean shifts were 0.32 V off, where 0.25 was allowed and predicting no change gives 0.44. That supports a large change's direction, and not its size. The other quantities are unchecked. No measured shift was compared for Ca. No measured shift was compared for Na.", "limits": "There is no silicon channel, gate metal or fixed charge, and the layer was put at the interface by hand. The potentials have no explicit long-range electrostatics. PET-MAD's energies favour large dipoles more than r²SCAN's do, so it probably exaggerates differences between layers. The slab's free faces can set its gap. The melt's height is fixed by an assumed volume for each oxide, which the added thickness mostly repeats.", "note": "This is one small glass. Its step scatters from glass to glass by 0.6 to 1.2 V, depending on the layer, so only the mean of many is a prediction. A state's shares are as the DFT code divides it among the atoms, and another division would give other shares.", "zero_of_the_shifts": "The blank only adds HfO₂ to HfO₂, which should shift nothing, yet its vacuum step lies 0.26 ± 0.05 V from that of the stack with no layer, for an unknown cause. So the zero of these shifts is unsure by about that much, and those from the blank were mostly more negative than the measured ones.", "threshold_shift_of_all_cells_V": {"mean": -1.138, "standard_error": 0.086, "cells": 128, "mean_from_the_stack_with_no_layer": -0.874}, "r2SCAN": {"vacuum_step_hafnia_less_silica_eV": -1.132, "slab_gap_eV": 3.69, "highest_filled_state_shares": {"Si": 0.04, "O": 0.95, "Hf": 0.0, "Ca": 0.01, "Na": 0.0}, "lowest_empty_state_shares": {"Si": 0.01, "O": 0.49, "Hf": 0.44, "Ca": 0.04, "Na": 0.02}, "threshold_shift_V": -0.286, "largest_force_left_eV_per_angstrom": 0.082, "dopants": {"Ca": {"effective_coordination_number": 4.98, "oxygen_bond_angstrom": 2.36, "share_of_its_oxygens_on_Si": 0.54, "share_of_its_oxygens_on_Hf": 0.71}, "Na": {"effective_coordination_number": 4.59, "oxygen_bond_angstrom": 2.51, "share_of_its_oxygens_on_Si": 0.73, "share_of_its_oxygens_on_Hf": 0.45}}, "Si_O_Si_bridges": 40, "oxygens_on_one_Si": 16, "O_O_bonds": 0}, "structure_from_the_learned_potentials": {"cell_angstrom": [10.5, 10.5, 28.0], "elements": "Si O O Si Si Si Si O O Si Si O Si O O O O O O Si O O Si O O O O Si O Si O Si O O O O O O Si O O O Si O Si O Si Si O Si O Si Si O O Si O O O O O O O Si O Si O O O O O O O O O Hf Hf Hf O O O Hf O Hf O Hf O Hf Hf Hf O O O Hf O O Hf Hf O O Hf Hf O O O Hf O O Hf O O Hf O O O O O Hf Hf O O Hf O O Hf O O Hf Hf O O O O O O O O O O O Hf O O O Ca O O Ca Ca Ca O Ca O O O Ca Na Na O", "tags": "000110000011010101110110011001011111011101001111100011011110010010101010121212222212222122112112112121211122111211212122112212222111211211211122111111111111111", "positions_angstrom": [[0.76, 0.581, 5.693], [4.452, 4.374, 7.859], [8.65, 3.185, 6.582], [3.479, 3.437, 12.01], [9.856, 4.883, 10.283], [4.683, 7.5, 6.393], [5.706, 1.906, 5.786], [0.191, 9.733, 6.4], [2.17, 0.05, 5.041], [8.631, 1.666, 5.993], [6.06, 7.246, 10.355], [4.511, 7.529, 10.12], [9.533, 9.768, 7.542], [0.597, 2.373, 13.533], [4.379, 6.017, 5.78], [1.662, 7.02, 12.46], [1.183, 1.844, 6.618], [1.496, 0.282, 10.712], [8.475, 5.389, 10.911], [6.183, 0.073, 16.564], [5.341, 3.475, 5.521], [5.837, 10.382, 9.147], [0.332, 1.362, 14.76], [3.704, 10.429, 7.296], [3.813, 7.754, 7.748], [4.005, 9.994, 11.356], [0.301, 6.177, 10.341], [9.352, 4.511, 7.186], [2.787, 3.875, 5.882], [0.575, 3.755, 12.679], [4.206, 8.718, 5.402], [7.119, 4.746, 11.509], [10.266, 9.92, 8.949], [6.636, 1.048, 15.33], [8.647, 7.618, 14.162], [6.43, 0.312, 12.316], [7.197, 1.58, 5.243], [6.408, 8.41, 11.477], [3.27, 4.289, 8.993], [4.56, 3.618, 13.162], [8.646, 0.603, 7.236], [3.775, 3.89, 10.472], [1.56, 3.396, 6.83], [2.054, 3.38, 8.375], [3.248, 7.303, 9.179], [2.126, 4.224, 12.545], [1.019, 7.445, 11.056], [3.066, 0.691, 10.814], [2.022, 8.065, 9.912], [7.62, 7.162, 7.541], [9.89, 1.242, 5.0], [4.726, 0.668, 8.326], [5.339, 9.588, 12.219], [3.099, 1.855, 11.951], [8.622, 8.436, 7.538], [0.016, 10.155, 10.525], [7.059, 7.09, 9.082], [3.662, 1.298, 9.428], [5.96, 5.769, 11.02], [9.582, 4.357, 8.782], [0.354, 4.46, 6.551], [10.451, 8.679, 11.306], [4.675, 0.869, 5.066], [4.265, 4.461, 6.235], [9.249, 0.409, 11.144], [3.661, 10.243, 5.671], [2.71, 5.792, 9.09], [8.454, 5.859, 6.957], [6.966, 3.184, 11.231], [5.608, 1.663, 7.403], [8.31, 3.322, 14.749], [6.298, 7.531, 6.654], [2.472, 1.678, 18.471], [6.544, 1.451, 22.998], [9.946, 9.949, 16.927], [5.106, 1.45, 21.472], [6.322, 7.807, 18.011], [10.362, 4.946, 21.468], [6.219, 10.199, 21.185], [8.989, 4.944, 22.936], [3.693, 6.706, 20.992], [10.356, 1.45, 21.469], [6.282, 8.982, 16.378], [5.104, 8.451, 21.478], [3.691, 10.203, 20.99], [7.692, 10.198, 22.57], [8.951, 3.19, 20.984], [6.331, 4.717, 17.435], [7.694, 6.698, 22.57], [7.695, 3.195, 22.568], [2.28, 9.642, 17.763], [7.282, 6.001, 18.618], [3.733, 8.455, 22.95], [3.411, 5.389, 16.59], [7.748, 3.233, 17.452], [8.945, 6.7, 20.985], [3.828, 10.385, 18.786], [8.92, 9.762, 18.747], [1.292, 8.45, 22.997], [2.458, 4.704, 18.214], [2.442, 6.7, 22.574], [1.001, 0.626, 17.513], [6.228, 3.198, 21.177], [10.08, 1.038, 19.033], [10.115, 6.149, 15.871], [3.716, 3.264, 18.884], [0.978, 3.198, 21.177], [6.55, 4.946, 22.998], [8.358, 1.909, 16.036], [4.828, 8.972, 13.602], [7.142, 5.058, 13.103], [2.444, 3.198, 22.571], [5.282, 4.443, 19.275], [10.265, 8.396, 19.362], [0.971, 6.7, 21.184], [4.544, 3.72, 16.812], [0.969, 10.201, 21.184], [9.095, 6.718, 18.993], [2.44, 10.201, 22.574], [8.985, 8.45, 22.94], [10.35, 4.968, 13.487], [9.703, 8.202, 15.726], [3.735, 1.45, 22.946], [3.7, 3.196, 20.988], [8.483, 5.466, 14.503], [6.22, 6.701, 21.186], [1.298, 4.947, 22.997], [10.356, 8.451, 21.47], [5.111, 4.947, 21.473], [3.267, 6.746, 15.061], [4.638, 0.33, 16.943], [7.519, 8.528, 19.476], [8.941, 10.201, 20.983], [4.905, 8.731, 19.13], [4.981, 6.41, 17.331], [6.545, 8.449, 23.0], [5.022, 1.554, 19.361], [10.15, 5.102, 19.216], [1.292, 1.453, 22.998], [8.554, 7.911, 17.361], [1.398, 6.31, 14.34], [1.671, 0.656, 15.354], [3.738, 4.949, 22.942], [8.985, 1.445, 22.943], [7.47, 2.259, 19.371], [1.052, 8.187, 15.019], [10.436, 3.644, 11.191], [6.473, 2.469, 13.346], [3.229, 9.106, 15.254], [7.291, 1.151, 10.207], [1.886, 4.614, 15.503], [0.388, 4.305, 17.241], [10.459, 2.185, 16.239], [7.388, 0.506, 17.685], [9.455, 0.53, 14.53], [8.401, 9.499, 12.712], [3.222, 2.628, 14.911], [5.159, 6.57, 13.508], [7.096, 5.619, 15.852]]}, "structure_after_r2SCAN": {"cell_angstrom": [10.5, 10.5, 28.0], "elements": "Si O O Si Si Si Si O O Si Si O Si O O O O O O Si O O Si O O O O Si O Si O Si O O O O O O Si O O O Si O Si O Si Si O Si O Si Si O O Si O O O O O O O Si O Si O O O O O O O O O Hf Hf Hf O O O Hf O Hf O Hf O Hf Hf Hf O O O Hf O O Hf Hf O O Hf Hf O O O Hf O O Hf O O Hf O O O O O Hf Hf O O Hf O O Hf O O Hf Hf O O O O O O O O O O O Hf O O O Ca O O Ca Ca Ca O Ca O O O Ca Na Na O", "tags": "000110000011010101110110011001011111011101001111100011011110010010101010121212222212222122112112112121211122111211212122112212222111211211211122111111111111111", "positions_angstrom": [[0.76, 0.581, 5.693], [4.452, 4.374, 7.859], [8.65, 3.185, 6.582], [3.595, 3.385, 11.972], [9.92, 4.858, 10.268], [4.683, 7.5, 6.393], [5.706, 1.906, 5.786], [0.191, 9.733, 6.4], [2.17, 0.05, 5.041], [8.631, 1.666, 5.993], [6.087, 7.191, 10.344], [4.537, 7.452, 10.115], [9.533, 9.768, 7.542], [0.719, 2.217, 13.382], [4.379, 6.017, 5.78], [1.747, 6.929, 12.356], [1.183, 1.844, 6.618], [1.516, 0.28, 10.723], [8.561, 5.314, 10.976], [6.419, -0.199, 16.36], [5.341, 3.475, 5.521], [5.836, 10.361, 9.123], [0.52, 1.175, 14.601], [3.704, 10.429, 7.296], [3.813, 7.754, 7.748], [4.024, 9.932, 11.311], [0.302, 6.192, 10.276], [9.352, 4.511, 7.186], [2.787, 3.875, 5.882], [0.703, 3.628, 12.58], [4.206, 8.718, 5.402], [7.17, 4.677, 11.488], [10.27, 9.924, 8.946], [6.862, 0.795, 15.134], [8.797, 7.451, 14.025], [6.47, 0.289, 12.198], [7.197, 1.58, 5.243], [6.448, 8.371, 11.433], [3.279, 4.275, 8.99], [4.685, 3.542, 13.112], [8.646, 0.603, 7.236], [3.844, 3.848, 10.435], [1.56, 3.396, 6.83], [2.054, 3.38, 8.375], [3.269, 7.28, 9.173], [2.24, 4.164, 12.508], [1.059, 7.425, 11.004], [3.094, 0.65, 10.801], [2.049, 8.076, 9.869], [7.62, 7.162, 7.541], [9.89, 1.242, 5.0], [4.726, 0.668, 8.326], [5.391, 9.563, 12.143], [3.192, 1.805, 11.942], [8.622, 8.436, 7.538], [0.042, 10.142, 10.523], [7.086, 7.038, 9.075], [3.662, 1.283, 9.42], [6.029, 5.726, 11.027], [9.582, 4.357, 8.782], [0.354, 4.46, 6.551], [10.504, 8.663, 11.295], [4.675, 0.869, 5.066], [4.265, 4.461, 6.235], [9.273, 0.384, 11.146], [3.661, 10.243, 5.671], [2.715, 5.774, 9.108], [8.454, 5.859, 6.957], [7.015, 3.13, 11.139], [5.608, 1.663, 7.403], [8.457, 3.145, 14.622], [6.298, 7.531, 6.654], [2.698, 1.407, 18.329], [6.794, 1.158, 22.806], [10.183, 9.715, 16.772], [5.356, 1.157, 21.28], [6.582, 7.529, 17.8], [10.612, 4.652, 21.276], [6.469, 9.906, 20.993], [9.239, 4.651, 22.744], [3.943, 6.412, 20.801], [10.606, 1.156, 21.277], [6.556, 8.715, 16.158], [5.354, 8.158, 21.286], [3.941, 9.91, 20.798], [7.942, 9.905, 22.378], [9.201, 2.897, 20.793], [6.55, 4.458, 17.3], [7.944, 6.404, 22.378], [7.945, 2.902, 22.376], [2.497, 9.412, 17.55], [7.511, 5.735, 18.474], [3.983, 8.162, 22.758], [3.635, 5.128, 16.424], [7.977, 2.991, 17.315], [9.195, 6.407, 20.794], [4.06, 10.104, 18.598], [9.144, 9.489, 18.59], [1.542, 8.157, 22.805], [2.706, 4.42, 18.045], [2.692, 6.407, 22.383], [1.214, 0.407, 17.351], [6.478, 2.905, 20.985], [10.311, 0.783, 18.884], [10.316, 5.972, 15.732], [3.956, 2.974, 18.698], [1.228, 2.904, 20.985], [6.8, 4.653, 22.806], [8.543, 1.699, 15.869], [4.938, 8.963, 13.549], [7.187, 4.914, 13.094], [2.694, 2.904, 22.379], [5.531, 4.152, 19.106], [10.501, 8.12, 19.173], [1.221, 6.406, 20.992], [4.778, 3.457, 16.623], [1.219, 9.908, 20.992], [9.329, 6.444, 18.812], [2.69, 9.908, 22.382], [9.235, 8.156, 22.749], [10.475, 4.815, 13.403], [9.896, 8.009, 15.569], [3.985, 1.157, 22.754], [3.95, 2.903, 20.797], [8.64, 5.313, 14.387], [6.47, 6.407, 20.995], [1.548, 4.654, 22.805], [10.606, 8.157, 21.278], [5.361, 4.654, 21.282], [3.458, 6.551, 14.936], [4.87, 0.04, 16.752], [7.741, 8.254, 19.309], [9.191, 9.907, 20.791], [5.154, 8.471, 18.906], [5.193, 6.144, 17.189], [6.795, 8.156, 22.808], [5.264, 1.267, 19.165], [10.386, 4.825, 19.034], [1.542, 1.16, 22.807], [8.766, 7.681, 17.215], [1.6, 6.129, 14.211], [1.877, 0.487, 15.172], [3.988, 4.655, 22.75], [9.235, 1.151, 22.751], [7.72, 1.971, 19.203], [1.241, 8.001, 14.882], [10.581, 3.594, 11.083], [6.591, 2.377, 13.264], [3.356, 8.945, 15.18], [7.348, 1.115, 10.114], [2.081, 4.398, 15.354], [0.612, 4.083, 17.068], [10.644, 1.966, 16.082], [7.615, 0.244, 17.484], [9.654, 0.321, 14.381], [8.444, 9.435, 12.688], [3.399, 2.361, 14.763], [5.42, 6.612, 13.567], [7.333, 5.488, 15.799]]}, "run_times": ["melt and quench of 2 cells with the learned potential PET-MAD, 64 runs (159 atoms): 2,047 to 5,089 s each on 4 vCPUs (AMD EPYC, Intel Xeon).", "r²SCAN relaxation, 128 runs (159 atoms): 94 to 1,174 s each on 16 vCPUs (AMD EPYC, Intel Xeon).", "HSE06 single point, 4 runs (159 atoms): 416 to 817 s each on 16 vCPUs (AMD EPYC, Intel Xeon)."]}